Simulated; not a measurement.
{"formula": "Pd7Sb3", "space_group": "C2/m", "property": "orbital make-up of the electronic states", "method": {"name": "r²SCAN, with Löwdin's projections of the states", "program": "our DFT code", "known_error": "In our tests on 61 crystals, our DFT code and VASP agreed within 0.05 eV on a centre and 1 point on a share nine times in ten, but another choice of orbitals often changes a share by 10 to 60% of itself, and typically moves a centre by 0.1 eV, or by 0.3 for an early metal's d and 0.7 for a metal's p."}, "notes": ["Our DFT code projects the states on free atoms' orbitals, made orthogonal by Löwdin's method, and our own script averages over energy, so counts and shares are approximate.", "A shell's centre is the mean energy of the middle 80% of its filled states, over all its element's atoms, and its marks are the means around their 10% and 90% points. Its count includes its share of the bonds, so a formally empty shell has one too.", "Energies are from the Fermi level, and states are counted down to −12 eV, or −17 for Sb 5s and Sb 5p. A shell may have gaps between its marks, so its centre is a mean and needn't be a level. Weight in a distant band can pull a mark far out, and the centre too.", "Densities of states are of both spins, and are converged to about 5%, except beside narrow peaks and in dips. Those at the Fermi level are averaged over about 0.1 eV, so beside a steep edge they take in its tail.", "The rest of the states lies in shells that aren't named, such as most elements' outer s, or in no orbital, as between the atoms. Most metals' empty p shells aren't projected on, so their neighbours' counts and shares take in part of that weight.", "These states are calculated without spin–orbit coupling, which would split Sb 5p."], "values": {"filled_shells": {"Pd 4d": {"electrons_per_atom": 9.4, "centre_eV": -3.13, "lower_mark_eV": -5.2, "upper_mark_eV": -1.4}, "Sb 5s": {"electrons_per_atom": 1.6, "centre_eV": -10.29, "lower_mark_eV": -11.7, "upper_mark_eV": -2.8}, "Sb 5p": {"electrons_per_atom": 3.2, "centre_eV": -4.58, "lower_mark_eV": -6.5, "upper_mark_eV": -0.8}}, "states_at_the_fermi_level_per_eV_per_atom": 0.44, "mean_states_per_eV_per_atom_in_ranges_from_the_fermi_level": {"−1.5 to 0 eV": 0.61, "−0.3 to 0 eV": 0.45, "0 to 0.3 eV": 0.43, "0 to 1.5 eV": 0.4}, "shares_at_the_fermi_level_percent": {"Pd 4d": 49, "Sb 5p": 32, "Sb 5s": 8, "the rest": 11}, "states_at_the_fermi_level_per_eV_per_atom_of_its_element": {"Pd 4d": 0.31, "Sb 5s": 0.12, "Sb 5p": 0.47}}, "structure": {"cell": {"a": 14.469, "b": 4.281, "c": 5.795, "beta": 107.81}, "sites": [["Pd", "2a", 0, 0, 0], ["Pd", "4i", 0.2017, 0, 0.6419], ["Pd", "4i", 0.3699, 0, 0.1145], ["Pd", "4i", 0.4188, 0, 0.6497], ["Sb", "2c", 0, 0, 0.5], ["Sb", "4i", 0.1903, 0, 0.1758]], "relaxed_in": "r²SCAN", "starting_structure": "a calculated one from the Alexandria database"}, "ground_state": {"method": "r²SCAN", "program": "our DFT code", "energy_above_hull_meV_per_atom": 81, "magnetic_order": "none"}, "notes_on_the_results": {"notes": ["Within 1.5 eV of the Fermi level the density of states, per eV and atom and averaged over about 0.1 eV, is highest (1.35) at the lower end of that range. Within 1.5 eV of the Fermi level it is lowest (0.34) at the upper end of that range.", "The remaining notes are on the crystal's structure and ground state.", "Another structure of this formula, one built by analogy with a form of Pd₇P₃, in space group R-3, lies 7 meV per atom below the crystal."]}, "run_times": {"this_property": ["Our DFT code, r²SCAN single point with density of states (10 atoms, 567 k-points, 3,072-point k-mesh for the density of states): 2.1 min on 16 vCPUs (Intel Xeon)."]}}